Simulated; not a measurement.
{"formula": "Cs5Am2S4AtCl8", "space_group": "Immm", "property": "magnetic ground state among collinear orders", "method": {"name": "r²SCAN+rVV10", "program": "dft", "known_error": "On compounds of Ce, Yb and the actinides in our tests, it told rightly whether a magnet has a net moment or is an antiferromagnet in 29 of 41, and gave moments to 30 of 43 that have no magnetic order."}, "notes": ["The moments are spins alone, and a site's is that within a sphere whose radius is about 0.4 of its atom's shortest bond.", "A label such as Cl1 counts that element's sites, in the structure's order.", "The values with spin–orbit coupling rest on a further run, with no atom moved and the spins started along c. All the others leave it out.", "Nearly all the compounds of Am and At from which the hull is built are copies of like elements' compounds, so a missing competing phase is likelier than usual.", "Spin–orbit coupling, left out unless a result names it, is strong in At. In our r²SCAN tests it raised four astatides' formation energies by 0.2 eV per At atom, lowered KAtF₄'s by as much, and narrowed the astatides' gaps by up to 0.9 eV.", "A partly filled 5f shell has several states in r²SCAN, and a calculation can end in one that is up to 0.1 eV per atom above the lowest, with another gap and another ranking of the magnetic orders. In our tests against measurement, r²SCAN bound trivalent americium too weakly, by about 0.8 eV for each Am atom, and tetravalent by 0.4. So it can make americium divalent where it really isn't.", "The moments on americium are the spins alone, without the orbital moment. In trivalent americium, the usual kind, the orbital moment cancels the spin, so americium may really have no moment.", "r²SCAN puts the filled 5f levels of americium too high and the empty ones too low, so the real gap may be much wider than r²SCAN's, as it was by 1.5 to 2 eV in our tests of three dioxides.", "The ground state's band edges weren't searched for again with spin–orbit coupling, so its gap with that may be too wide. The ground state's two gaps alone don't show whether spin–orbit coupling has inverted the bands.", "With spin–orbit coupling a gap in r²SCAN+rVV10 is usually too narrow, unless the bands are inverted, so it needn't be nearer the real one than the gap without."], "caution": "Some of these results are doubtful; see the notes after them.", "structure": {"cell": {"a": 7.423, "b": 10.5, "c": 17.418}, "sites": [["Cs", "2a", 0, 0, 0], ["Cs", "8l", 0, 0.2622, 0.331], ["Am", "4j", 0.5, 0, 0.3866], ["S", "8n", 0.2483, 0.4044, 0], ["At", "2b", 0, 0.5, 0.5], ["Cl", "8l", 0, 0.2435, 0.133], ["Cl", "8m", 0.2509, 0, 0.2749]], "relaxed_in": "r²SCAN+rVV10", "starting_structure": "a guess, made by putting other elements into another crystal's structure, with its cell estimated from like compounds, by learned potentials and a fit to DFT's volumes"}, "values": {"magnetic_order": "antiferromagnetic", "kind_of_order_is_decided_in_this_method": true, "net_moment_μB_per_formula_unit": 0.0, "site_moments_μB": {"Am": [5.56, -5.56], "S": [0.18, -0.18], "Cl1": [0.06, -0.06]}, "with_spin_orbit": {"sizes_of_spin_moments_μB": {"Am": 5.31, "S": 0.16}}, "without_it_on_the_same_k_points": {"sizes_of_spin_moments_μB": {"Am": 5.56, "S": 0.18}}, "list_of_orders": [{"order": "the ground state's order (spins opposed in none of the Am–Am pairs at 3.94 Å, all at 7.48 Å and half at 8.00 Å)", "energy_meV_per_magnetic_atom": -16.2}, {"order": "parallel spins", "energy_meV_per_magnetic_atom": 0}, {"order": "spins opposed in none of the Am–Am pairs at 3.94 Å, none at 7.48 Å and half at 8.00 Å", "energy_meV_per_magnetic_atom": 0.3}, {"order": "spins opposed in none of the Am–Am pairs at 3.94 Å, none at 7.48 Å and all at 8.00 Å", "energy_meV_per_magnetic_atom": 0.6}, {"order": "spins opposed in all of the Am–Am pairs at 3.94 Å, all at 7.48 Å and half at 8.00 Å", "energy_meV_per_magnetic_atom": 13.6}]}, "ground_state": {"method": "r²SCAN+rVV10", "program": "dft", "energy_above_hull_meV_per_atom": 38}, "notes_on_the_results": {"notes": ["By their coarse meshes of k-points, the list's energies can be several meV off.", "Spins are parallel out to 3.95 Å, and opposed in all of the Am–Am pairs at 7.42 Å and in half at 8.00 Å. The spins form alternating (110) layers, 6.1 Å apart.", "This is the lowest state found from eight collinear starts. The list's distances and energies, per Am, are from rougher runs with fewer k-points, on the structure relaxed from parallel spins. With the two compared states relaxed and with the full k-points, this state lies 18.5 meV per Am below parallel spins. The list leaves out further states, from +16.9 up."]}}